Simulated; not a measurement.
{"series": "Capture at the (+2/+1) level of defects on a site of Ge in rutile GeO₂", "what_changes": "the atom that is put in", "about": "These values are gathered from the members' own records, and the series may have further members that aren't given here. A pair of members is compared in the methods that have both. The methods disagree on it if two put it in opposite orders, each by more than any stated margin, and it's otherwise too close to tell if one is within that margin. Signs are counted likewise. A percentage is null where the mean size is within the margin. Agreement between methods doesn't show that they're right.", "quantities": [{"quantity": "the level above the valence band, in eV", "methods_and_checks": ["DFT, in supercells of 120 to 224 sites, with the screened hybrid HSE06, r²SCAN with 1/ε∞ of exact exchange (DD-r²SCAN), the middle-range hybrid HISS and plain r²SCAN. Each has its own band edges and its own curves, along the line between the two charges' minima. A small v is a vacancy. HSE06's levels passed their lab check, missing 55 measured ones, mostly in Si, Ge and GaN, by 0.13 eV on average (10% of the gap), while HISS's and r²SCAN's failed it. HSE06's differences within a host missed by 0.14 eV, nearly their own mean size, its only three in oxides were about 0.4 eV too shallow, and no gate oxide or silicon nitride was checked."], "members": [{"member": "Mo_Ge", "HSE06": 0.71, "DD-r²SCAN": 1.12, "HISS": 1.03, "r²SCAN": 0.06}, {"member": "Tc_Ge", "HSE06": 0.57, "DD-r²SCAN": 0.87, "HISS": 0.73, "r²SCAN": 0.05}, {"member": "W_Ge", "HSE06": 1.51, "DD-r²SCAN": 1.96, "HISS": 1.95, "r²SCAN": 0.76}, {"member": "Os_Ge", "note": "Its own record has further notes.", "HSE06": 0.82, "DD-r²SCAN": 1.16, "HISS": 1.1, "r²SCAN": 0.23}, {"member": "Hg_Ge", "note": "Its own record has further notes. It's outside the gap in r²SCAN.", "HSE06": 0.05, "DD-r²SCAN": 0.47, "HISS": 0.43, "r²SCAN": -0.5}], "agreement": {"margin": 0.03, "all methods": {"on_each_member's_sign": {"agree": 4, "disagree": 1}, "on_each_pair's_order": {"agree": 9, "disagree": 0, "too_close_to_tell": 1}}, "DD-r²SCAN against HSE06": {"on_each_member's_sign": {"agree": 5, "disagree": 0}, "on_each_pair's_order": {"agree": 10, "disagree": 0}, "mean_difference": 0.384, "mean_absolute_difference_as_percent_of_the_mean_size": 52.5, "mean_absolute_difference_in_changes_between_members_as_percent_of_their_mean_size": 12.0}, "HISS against HSE06": {"on_each_member's_sign": {"agree": 5, "disagree": 0}, "on_each_pair's_order": {"agree": 10, "disagree": 0}, "mean_difference": 0.316, "mean_absolute_difference_as_percent_of_the_mean_size": 43.2, "mean_absolute_difference_in_changes_between_members_as_percent_of_their_mean_size": 20.8}, "r²SCAN against HSE06": {"on_each_member's_sign": {"agree": 4, "disagree": 1}, "on_each_pair's_order": {"agree": 9, "disagree": 0, "too_close_to_tell": 1}, "mean_difference": -0.612, "mean_absolute_difference_as_percent_of_the_mean_size": 83.6, "mean_absolute_difference_in_changes_between_members_as_percent_of_their_mean_size": 17.7}}}, {"quantity": "the mean of the two charges' relaxation energies, in eV", "methods_and_checks": ["DFT, in supercells of 120 to 224 sites, with the screened hybrid HSE06, r²SCAN with 1/ε∞ of exact exchange (DD-r²SCAN), the middle-range hybrid HISS and plain r²SCAN. Each has its own band edges and its own curves, along the line between the two charges' minima. A small v is a vacancy. These missed their lab check: 20 in HSE06, mostly in GaN, were too large by 0.17 eV on average (53% of their mean), as an offset and not a factor, though changes within a host were good to 28%."], "members": [{"member": "Mo_Ge", "HSE06": 0.96, "DD-r²SCAN": 1.03, "HISS": 1.09, "r²SCAN": 0.85}, {"member": "Tc_Ge", "HSE06": 0.78, "DD-r²SCAN": 0.84, "HISS": 0.89, "r²SCAN": 0.67}, {"member": "W_Ge", "HSE06": 0.87, "DD-r²SCAN": 0.93, "HISS": 0.96, "r²SCAN": 0.8}, {"member": "Os_Ge", "note": "Its own record has further notes.", "HSE06": 0.75, "DD-r²SCAN": 0.83, "r²SCAN": 0.66}, {"member": "Hg_Ge", "note": "Its own record has further notes.", "HSE06": 0.84, "DD-r²SCAN": 0.9, "HISS": 1.0, "r²SCAN": 0.57}]}, {"quantity": "the classical barrier to capturing an electron, in eV, where the level is in the gap and the curves give one under 2.5", "methods_and_checks": ["DFT, in supercells of 120 to 224 sites, with the screened hybrid HSE06, r²SCAN with 1/ε∞ of exact exchange (DD-r²SCAN), the middle-range hybrid HISS and plain r²SCAN. Each has its own band edges and its own curves, along the line between the two charges' minima. A small v is a vacancy. These missed their lab check: half of 16 in HSE06 were 0.12 to 2.3 eV where the measured activation energy is under 0.09, so a high one doesn't show that the real capture is slow."], "members": [{"member": "Mo_Ge"}, {"member": "Tc_Ge", "note": "HSE06's rests on an extended curve."}, {"member": "W_Ge"}, {"member": "Os_Ge", "note": "Its own record has further notes."}, {"member": "Hg_Ge", "note": "Its own record has further notes. HSE06's rests on an extended curve."}]}, {"quantity": "the classical barrier to capturing a hole, in eV, where the level is in the gap and the curves give one under 2.5", "methods_and_checks": ["DFT, in supercells of 120 to 224 sites, with the screened hybrid HSE06, r²SCAN with 1/ε∞ of exact exchange (DD-r²SCAN), the middle-range hybrid HISS and plain r²SCAN. Each has its own band edges and its own curves, along the line between the two charges' minima. A small v is a vacancy. These missed their lab check: half of 16 in HSE06 were 0.12 to 2.3 eV where the measured activation energy is under 0.09, so a high one doesn't show that the real capture is slow."], "members": [{"member": "Mo_Ge", "HSE06": 0.01, "DD-r²SCAN": 0.02, "HISS": 0.0}, {"member": "Tc_Ge", "HSE06": 0.01, "DD-r²SCAN": 0.0, "HISS": 0.01}, {"member": "W_Ge", "r²SCAN": 0.0}, {"member": "Os_Ge", "note": "Its own record has further notes.", "HSE06": 0.0, "DD-r²SCAN": 0.04, "HISS": 0.02, "r²SCAN": 0.07}, {"member": "Hg_Ge", "note": "Its own record has further notes.", "DD-r²SCAN": 0.05, "HISS": 0.08}]}]}